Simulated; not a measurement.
{"material": "amorphous Ti₇₂Al₁₇Bi₆Nb₅ oxide", "family": "optical oxide films and glasses", "design": {"base": "Ti", "second": "Al", "second_percent": 17, "third": "Nb", "third_percent": 5, "fourth": "Bi", "fourth_percent": 6}, "nominal_atomic_percent": {"Al": 5.84, "Bi": 2.06, "Nb": 1.72, "O": 65.64, "Ti": 24.74}, "method": "One cell of this glass, which learned potentials quenched from the melt and DFT then relaxed. One cell's values scatter about the glass's. Springs kept the hot anions from pairing. So fast a quench leaves more disorder than a real glass has, and the composition may really crystallise or unmix. VASP then calculated the cells in r²SCAN+rVV10 at one k-point, without spin. A cell counts as relaxed if no force is over 0.15 eV/Å. A learned potential proposes how the ions follow a strain or a field, and directions in which it slides are pinned. That can leave one cell's modulus a fifth too high. The moduli are Voigt's averages, an upper bound. Neighbours are counted within 1.32 times the cation's usual distance to its three nearest anions, and their means are over the cations. The mean bond length averages each kind of bond's median. The formation energy is from the elements' crystals and molecules, whose runs had their own cutoff and k-meshes, with no correction. The electrons' responses are plain r²SCAN's. The spectrum is of independent electrons on a finer mesh, with the empty bands raised by HSE06's shift. Tauc's line is fitted where α is 30,000 to 200,000 per cm, and no gap is given where it ends well below the cells' lowest transitions. The index is at 633 nm, from ε∞ in a finite field, with that spectrum's dispersion.", "check_against_measurements": {"summary": "Against measurements on dense films and bulk glasses of oxides and oxynitrides, this method's mean error, and its root-mean-square error in a change, were: density 1% low and 5% (45 cases); Young's modulus 18% low and 21% (29 cases); index 1% high and 3% (34 cases); dielectric constant κ 3% low and 37% (76 cases); Tauc gap 13% low and 23% (31 cases, and 1 with no value). Over amorphous materials of all sorts, they were 1% high and 2% for 50 bond lengths, and 1% high and 13% for 53 coordination numbers. No formation energy or thermal conductivity was compared.", "properties": {"density": {"bar": "met", "least_change_taken_as_resolved": "12%"}, "Young's modulus": {"bar": "missed, with an error in a change of 21% (23% among films), against a bar of 11% and 64% for predicting no change", "least_change_taken_as_resolved": "26%"}, "refractive index": {"bar": "missed, with an error in a change of 4.1% among films, against a bar of 3.5% and 19% for predicting no change", "least_change_taken_as_resolved": "7%"}, "dielectric constant κ": {"bar": "missed, with an error in a change of 37% (45% among films), against a bar of 15% and 90% for predicting no change", "least_change_taken_as_resolved": "57%"}, "Tauc gap": {"bar": "missed, with an error in a change of 23%, against a bar of 9% and 39% for predicting no change", "least_change_taken_as_resolved": "26%"}, "mean bond length": {"bar": "missed, with an error in a change of 2.7% among films, against a bar of 2% and 22% for predicting no change", "least_change_taken_as_resolved": "4%"}, "mean coordination number": {"bar": "missed, with an error in a change of 13% (15% among films), against a bar of 10% and 69% for predicting no change", "least_change_taken_as_resolved": "17%"}}}, "atoms_in_the_cell": {"Al": 6, "Bi": 2, "Nb": 2, "O": 67, "Ti": 25}, "density_g_per_cm3": 4.111, "youngs_modulus_gpa": 112.2, "mean_coordination": 5.514, "mean_bond_length_angstrom": 1.947, "formation_energy_ev_per_atom": -3.16, "static_dielectric_constant": 20.242, "refractive_index": 2.238, "tauc_gap_ev": 4.019, "bulk_modulus_gpa": 92.812, "shear_modulus_gpa": 43.203, "electronic_dielectric_constant": 4.735, "hse06_gap_between_levels_at_gamma_ev": 4.013, "failures": [], "structure_from_the_learned_potential": {"cubic_cell_side_angstrom": 10.7, "positions_angstrom": {"Al": [[2.162, 0.06, 1.512], [6.271, 3.337, 9.34], [1.542, 2.101, 4.196], [1.812, 10.523, 6.676], [5.944, 8.592, 8.833], [4.774, 9.728, 5.863]], "Bi": [[6.579, 5.575, 6.247], [2.154, 3.332, 0.815]], "Nb": [[10.197, 1.458, 1.212], [5.687, 0.424, 0.524]], "O": [[4.269, 3.859, 6.441], [4.023, 6.782, 0.874], [7.572, 8.121, 8.238], [5.798, 10.136, 9.697], [0.364, 7.894, 1.01], [2.091, 6.706, 10.111], [1.497, 1.295, 0.437], [8.5, 2.157, 1.972], [1.561, 8.856, 6.394], [0.775, 0.466, 7.958], [2.213, 7.031, 3.186], [8.477, 0.321, 7.29], [6.178, 4.549, 0.998], [7.562, 3.987, 3.306], [7.919, 1.234, 4.437], [6.704, 3.592, 5.71], [4.322, 7.916, 8.714], [4.974, 4.787, 9.271], [8.853, 7.058, 10.356], [4.771, 7.927, 3.115], [9.643, 6.988, 2.663], [3.564, 0.058, 6.705], [5.944, 1.146, 6.353], [10.077, 2.407, 8.391], [7.005, 6.766, 2.083], [5.923, 9.349, 7.138], [6.375, 2.182, 0.072], [2.77, 5.423, 4.869], [8.564, 9.842, 2.551], [0.384, 6.206, 5.212], [1.113, 5.452, 1.671], [8.782, 5.128, 7.18], [6.188, 9.546, 1.549], [4.852, 2.453, 8.51], [3.976, 0.738, 1.156], [2.161, 4.021, 9.499], [9.915, 9.4, 9.213], [10.657, 1.933, 3.269], [2.513, 2.427, 7.547], [2.487, 0.91, 3.086], [0.042, 3.188, 0.831], [9.329, 8.432, 6.654], [7.55, 2.799, 8.122], [0.354, 10.403, 1.817], [6.12, 7.251, 10.312], [2.724, 9.117, 1.284], [9.997, 4.531, 3.769], [6.176, 1.161, 2.426], [8.092, 6.146, 4.909], [5.171, 5.56, 4.482], [5.078, 10.528, 4.243], [0.232, 7.045, 7.941], [3.64, 2.102, 4.899], [4.084, 8.127, 5.635], [10.682, 8.892, 4.207], [2.221, 3.663, 3.306], [0.364, 4.383, 7.475], [0.96, 3.462, 5.391], [8.785, 5.117, 1.291], [2.982, 5.758, 7.942], [7.655, 4.608, 9.605], [9.241, 2.904, 5.711], [10.397, 5.148, 9.807], [7.299, 9.305, 4.923], [4.889, 3.13, 3.01], [9.26, 0.899, 10.4], [1.15, 1.058, 5.609]], "Ti": [[1.244, 5.745, 8.719], [1.279, 5.303, 3.613], [9.258, 4.085, 8.622], [7.532, 2.177, 6.39], [0.81, 2.41, 7.025], [4.343, 1.25, 3.314], [8.331, 5.815, 3.154], [7.741, 9.416, 6.674], [9.062, 2.712, 3.732], [4.024, 6.505, 9.653], [3.841, 6.991, 4.353], [9.379, 7.835, 8.702], [3.973, 4.045, 4.582], [4.351, 1.819, 6.791], [10.124, 8.902, 2.518], [0.186, 7.987, 5.789], [7.342, 5.88, 0.231], [10.102, 4.683, 5.792], [10.227, 6.138, 0.813], [6.575, 3.141, 2.006], [7.178, 10.507, 3.539], [9.781, 0.474, 8.664], [2.203, 7.444, 1.29], [5.576, 7.785, 1.561], [3.547, 3.997, 8.26]]}}, "structure_relaxed_by_dft": {"cubic_cell_side_angstrom": 10.702, "positions_angstrom": {"Al": [[2.177, 0.053, 1.529], [6.264, 3.333, 9.336], [1.545, 2.11, 4.185], [1.801, 10.543, 6.67], [5.948, 8.577, 8.838], [4.787, 9.741, 5.87]], "Bi": [[6.606, 5.574, 6.268], [2.137, 3.375, 0.824]], "Nb": [[10.214, 1.438, 1.217], [5.694, 0.424, 0.537]], "O": [[4.301, 3.883, 6.434], [4.026, 6.751, 0.871], [7.551, 8.064, 8.199], [5.808, 10.105, 9.738], [0.375, 7.882, 1.018], [2.094, 6.701, 10.108], [1.491, 1.298, 0.469], [8.49, 2.158, 1.978], [1.569, 8.87, 6.382], [0.767, 0.477, 7.948], [2.193, 7.004, 3.195], [8.481, 0.327, 7.276], [6.18, 4.571, 1.021], [7.553, 3.989, 3.313], [7.918, 1.24, 4.451], [6.697, 3.579, 5.713], [4.326, 7.904, 8.715], [4.983, 4.792, 9.254], [8.846, 7.047, 10.358], [4.716, 7.926, 3.086], [9.631, 7.001, 2.661], [3.556, 0.07, 6.684], [5.94, 1.151, 6.363], [10.079, 2.418, 8.376], [7.003, 6.771, 2.126], [5.922, 9.386, 7.171], [6.343, 2.202, 0.08], [2.785, 5.406, 4.863], [8.586, 9.872, 2.557], [0.388, 6.207, 5.207], [1.109, 5.428, 1.66], [8.733, 5.167, 7.25], [6.189, 9.549, 1.592], [4.831, 2.462, 8.509], [3.977, 0.727, 1.174], [2.147, 4.035, 9.472], [9.877, 9.395, 9.191], [10.657, 1.93, 3.261], [2.505, 2.466, 7.493], [2.49, 0.902, 3.102], [0.014, 3.172, 0.795], [9.329, 8.425, 6.643], [7.538, 2.792, 8.128], [0.37, 10.396, 1.823], [6.125, 7.248, 10.327], [2.729, 9.107, 1.3], [10.006, 4.528, 3.728], [6.188, 1.157, 2.419], [8.269, 5.994, 4.976], [5.196, 5.582, 4.477], [5.086, 10.536, 4.248], [0.228, 7.054, 7.946], [3.636, 2.118, 4.896], [4.126, 8.126, 5.64], [10.68, 8.892, 4.21], [2.23, 3.643, 3.274], [0.306, 4.417, 7.446], [0.953, 3.498, 5.357], [8.786, 5.119, 1.315], [2.977, 5.752, 7.918], [7.654, 4.587, 9.641], [9.235, 2.95, 5.709], [10.409, 5.154, 9.813], [7.289, 9.297, 4.931], [4.9, 3.116, 3.012], [9.261, 0.89, 10.401], [1.144, 1.077, 5.598]], "Ti": [[1.256, 5.745, 8.698], [1.278, 5.271, 3.64], [9.271, 4.085, 8.653], [7.534, 2.161, 6.394], [0.782, 2.46, 6.971], [4.35, 1.249, 3.305], [8.343, 5.793, 3.141], [7.737, 9.416, 6.678], [9.059, 2.711, 3.722], [4.021, 6.491, 9.652], [3.847, 6.992, 4.358], [9.369, 7.816, 8.689], [4.003, 4.046, 4.579], [4.345, 1.826, 6.779], [10.13, 8.9, 2.524], [0.191, 7.987, 5.793], [7.344, 5.875, 0.237], [9.988, 4.759, 5.778], [10.239, 6.154, 0.813], [6.583, 3.138, 2.001], [7.181, 10.509, 3.54], [9.784, 0.482, 8.661], [2.23, 7.423, 1.3], [5.584, 7.786, 1.561], [3.539, 3.987, 8.239]]}}, "run_times": ["melt and quench on the learned potential PET-MAD-S 1.6 (with VASP's single points, to correct its pressure), 6 runs (101 to 102 atoms): 6,031 to 10,051 s each on 4 vCPUs (AMD EPYC).", "r²SCAN+rVV10 relaxation in VASP, 6 runs (101 to 102 atoms): 561 to 8,015 s each on 16 vCPUs (AMD EPYC, Intel Xeon).", "r²SCAN response to a field in VASP, 4 runs (101 to 102 atoms): 1,543 to 3,106 s each on 16 vCPUs (AMD EPYC).", "r²SCAN+rVV10 force constants in VASP, 4 runs (101 to 102 atoms): 699 to 1,079 s each on 16 vCPUs (AMD EPYC).", "r²SCAN+rVV10 elastic constants in VASP, 6 runs (101 to 102 atoms): 1,179 to 5,909 s each on 16 vCPUs (AMD EPYC, Intel Xeon).", "HSE06 levels in VASP, 4 runs (101 to 102 atoms): 197 to 330 s each on 16 vCPUs (AMD EPYC, Intel Xeon).", "r²SCAN optical spectrum in VASP, 4 runs (101 to 102 atoms): 582 to 1,047 s each on 16 vCPUs (AMD EPYC, Intel Xeon).", "r²SCAN response to a field in VASP (again, by damped steps, as the Born charges had missed their sum rule) (101 atoms): 4,310 s on 16 vCPUs (AMD EPYC)."]}